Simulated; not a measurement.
{"formula": "La2GaAs", "space_group": "Cmcm", "property": "optical response and colour of a metal", "method": {"name": "r²SCAN+rVV10", "program": "dft", "known_error": "In our tests on 21 metals, its reflectance near 633 nm missed the measured one by 4 percentage points in the median, but by 19 to 28 in copper, TiN and AuAl₂, and in an earlier test by 38 in VN."}, "notes": ["The spectrum is that of independent particles, without local fields or spin–orbit coupling. The free electrons' damping isn't calculated, but taken as 0.1 eV. The transitions between bands are smeared by 0.1 eV, and their lifetimes, which would smooth peaks and dips, are left out.", "A reflectance is a flat surface's at normal incidence, and the colour is that of its mirror reflection in daylight. They and ε are means over polarisations. The film is free-standing and has that mean ε, and the sunlight is AM1.5G. The sphere is far smaller than the wavelength, and a value for a range is a mean over photon energy.", "r²SCAN+rVV10 misplaces the f levels of La, so the transitions from or to them are unreliable.", "The lowest plasmon is taken as the first energy at which ε₁ rises through zero with an ε₂ under 2, or under 5 if that zero is sharp. The strongest peak of energy loss can lie far higher. Over 8 eV ε₁ often grazes zero, so the plasmon can be many eV wide, and another zero could have counted. Its energy hasn't been tested against measurement."], "values": {"unscreened_plasma_energy_of_free_electrons_eV": 2.15, "least_unscreened_plasma_energy_over_polarisations_eV": 0.68, "polarisation_of_plasmon_and_onset": "along c", "lowest_plasmon_eV": 12.7, "interband_onset_eV": null, "reflectance_percent": {"450 nm": 38, "550 nm": 41, "633 nm": 40, "650 nm": 40}, "permittivity_at_633_nm": {"ε1": 8.3, "ε2": 12}, "interband_ε2": {"0.5 eV": 17, "0.75 eV": 13, "1 eV": 7.8, "1.25 eV": 12, "1.5 eV": 11, "2 eV": 12, "3 eV": 10, "5 eV": 8.3}, "colour_CIELAB": {"L*": 70, "a*": -2, "b*": 2, "C*": 3}, "sunlight_absorbed_by_an_opaque_piece_percent": 59, "daylight_through_a_10_nm_film_percent": 33, "width_of_hyperbolic_range_eV": 0.0, "absorption_of_a_small_sphere_in_water_um2_per_um3": {"400 to 700 nm": 14, "700 to 1350 nm": 5.9}, "mean_interband_ε2_from_800_to_2500_nm": 12}, "structure": {"cell": {"a": 4.446, "b": 24.621, "c": 4.284}, "sites": [["La", "4c", 0, 0.0659, 0.25], ["La", "4c", 0, 0.3117, 0.25], ["Ga", "4c", 0, 0.4681, 0.25], ["As", "4c", 0, 0.1886, 0.25]], "relaxed_in": "r²SCAN+rVV10", "starting_structure": "a calculated one from the Alexandria database"}, "ground_state": {"method": "r²SCAN+rVV10", "program": "dft", "energy_above_hull_meV_per_atom": 24, "magnetic_order": "none"}, "notes_on_the_results": {"notes": ["The free electrons' plasma energy is 2.15 eV (2.4 along a, 0.7 along b and 2.7 along c). The plasmon is given for light polarised along c, where the crystal conducts best. That polarisation's ε₁ first rises through zero at 0.96 eV, but with an ε₂ of 8.9 that is too damped to count as a plasmon. The lowest zero that is sharp, or has little loss, is the plasmon at 12.70 eV.", "Up to 8 eV, the mean ε₂ of the transitions between bands has a local peak of 13 at 2.4 eV. For light polarised along c, the ε₂ of the transitions between bands is already over 1 at 0.3 eV, the lowest energy that is looked at, so no onset is given. A clear window, in which it stays under 1 just above the plasmon, is looked for only where the plasmon lies under 5 eV.", "At 633 nm, depending on the polarisation, it reflects 38% along a, 42% along b and 39% along c, a contrast of 4 points.", "The absorption of a small sphere of it in water has no strong, clear peak between 0.5 and 5 eV, but rises to 52 μm² per μm³ by 5 eV. The sphere's plasmon needs ε₁ near −3.5 and a small ε₂.", "From 0.3 eV, the lowest energy that is looked at, to 0.95 eV, ε₁ is negative for one polarisation and positive for another, and that is the widest of several such stretches. But to count as hyperbolic it has to be larger in size than ε₂ in both, and no such range is 0.05 eV wide. Within that stretch it comes nearest at 0.30 eV, where ε is −33 + 44i along a, 17 + 15i along b and −48 + 57i along c."]}, "run_times": {"this_property": ["r²SCAN+rVV10 single point with independent-particle optics (8 atoms, 240 k-points, 60-point k-mesh for the optics, 164 bands, k·p interpolation between the k-points): 2.4 min on 4 vCPUs (AMD EPYC)."]}}